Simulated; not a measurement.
{"formula": "LiGaSiO4", "space_group": "R3", "property": "refractive index and optical absorption", "method": {"name": "r²SCAN by independent particles, moved to HSE06's gap, without excitons, local fields, phonons or spin–orbit coupling", "program": "dft", "known_error": "In our tests on 54 crystals with direct gaps over 1.2 eV, it missed the refractive index measured below the gap by 3% on average, while Abbe numbers were about a quarter too high, and absorption near the edge was often only half the measured."}, "notes": ["The onsets share the error of HSE06's gap. In our tests on 19 crystals other than halides to which it gave over 6 eV, HSE06 missed the measured gap, mostly an edge of absorption, by 0.65 eV on average, and was usually too narrow.", "The remaining notes are on the crystal's structure and ground state.", "The gap in r²SCAN is typically 20 to 30% too narrow, by our tests."], "values": {"refractive_index_at_long_wavelengths": 1.6, "electronic_permittivity": 2.57, "refractive_index_at_589_nm": 1.62, "refractive_index_at_589_nm_by_polarisation": {"across c": 1.61, "along c": 1.63}, "birefringence_at_long_wavelengths": 0.012, "birefringence_at_589_nm": 0.013, "abbe_number": 68, "onset_of_direct_absorption_at_1_per_μm_eV": 6.65, "onset_above_band_gap_eV": 0.51, "onset_of_direct_absorption_at_10_per_μm_eV": 7.33, "direct_absorption_at_589_nm_per_μm": 0, "efficiency_of_an_ideal_solar_cell_0.5_μm_thick_by_direct_absorption_percent": 0.0}, "structure": {"cell": {"a": 13.642, "c": 9.082}, "sites": [["Li", "9b", 0.0168, 0.2069, 0], ["Li", "9b", 0.143, 0.6881, 0.1639], ["Ga", "9b", 0.0194, 0.2152, 0.3319], ["Ga", "9b", 0.1376, 0.6805, 0.4985], ["Si", "9b", 0.0126, 0.2099, 0.6666], ["Si", "9b", 0.1373, 0.6833, 0.833], ["O", "9b", 0.0016, 0.3235, 0.6655], ["O", "9b", 0.0123, 0.6714, 0.8334], ["O", "9b", 0.0733, 0.2034, 0.5141], ["O", "9b", 0.0818, 0.207, 0.81], ["O", "9b", 0.1038, 0.2149, 0.1759], ["O", "9b", 0.2024, 0.7394, 0.678], ["O", "9b", 0.2109, 0.7576, 0.974], ["O", "9b", 0.2173, 0.7682, 0.342]], "relaxed_in": "r²SCAN", "starting_structure": "a measured one from the Crystallography Open Database"}, "ground_state": {"method": "r²SCAN", "program": "dft", "energy_above_hull_meV_per_atom": 0, "magnetic_order": "none"}, "notes_on_the_results": {"notes": ["Every transition is moved up by 1.22 eV, which makes the least direct gap 6.15 eV, as in HSE06. That is also its band gap.", "The transition across r²SCAN's least direct gap, at Γ, is weak: its Kane energy 2|p|²/m is 0.03 eV, as a mean over polarisations (0.00 across c and 0.10 along c). The first transition at that point whose mean Kane energy is 1 eV or more lies 0.83 eV higher.", "Direct absorption that is under 1 per μm, but can still matter in a thick piece, begins at the least direct gap of 6.15 eV.", "Some polarisation reaches 1 per μm at 6.29 eV, and at 6.83 eV all of them do, a spread of 0.53 eV. By axis, it is first reached at 6.83 eV across c and 6.29 eV along c.", "Up to 13 eV, the mean ε₂, smoothed by 0.1 eV, has peaks of 1.7 at 9.2 eV and 3.1 at 12.5 eV."]}, "run_times": {"this_property": ["HSE06 single point with band energies (42 atoms, 3×3×3 k-mesh, bands at 3 k-points): 88 s on 16 vCPUs (AMD EPYC).", "r²SCAN single point with independent-particle optics (42 atoms, 32 k-points, 112 empty bands, k·p interpolation between the k-points): 28 min on 4 vCPUs (AMD EPYC).", "r²SCAN single point with independent-particle optics (42 atoms, 32 k-points, 1 k-point for the optics, 73 empty bands): 20 s on 16 vCPUs (AMD EPYC).", "Together these used 2.3 vCPU-hours."]}}